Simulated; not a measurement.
{"fragment": "AlH2", "formula": "AlH2", "face": "W(110)", "about": "Part of a network of reactions for the thermal atomic layer deposition of W on itself. The slab was cut from the crystal at rev-vdW-DF2's lattice (a = 3.172 Å), and is 6.7 Å thick, with its lowest 50% of atoms held. In rev-vdW-DF2's tests of this slab with Cl, CO and an adatom, a finer k-mesh than the energies' moved an energy of adsorption by up to 0.04 eV (2.1%), a wider cell (where the site was the same) by 0.010 eV (0.5%), and more held layers by 0.02 eV (0.8%), where the percentages are of those energies' mean size.", "method": "Plane-wave PAW DFT. rev-vdW-DF2 made the structures and vibrations, from starts that learned potentials proposed, and r²SCAN+rVV10, optB88-vdW and RPBE are single points on those structures. optB88-vdW is close kin to rev-vdW-DF2, so their agreement shows little, and RPBE has no dispersion, so it binds large fragments too weakly. A star marks what is adsorbed. Each fragment is alone in its cell on a clean face, where a film that grows is crowded and rough. Energies are electronic, with no zero-point energy unless they say so. The slab is W64, with its lowest 32 atoms held, in a cell of 1.14 nm² by 22.5 Å, with a dipole correction. Its k-mesh is 3×3 for structures and 3×3 for energies, which are extrapolated from a Gaussian smearing of 0.2 eV. Each energy had a search for lower electronic states. rev-vdW-DF2's also tested for a magnet, and the other methods have spin only where it found one. Free molecules and solids were relaxed in rev-vdW-DF2 too, in cells and meshes of their own, and each method has one cutoff for them and the slab. Atoms count as bonded within 1.22 times the sum of their covalent radii plus 0.1 Å, and hollows of different stacking aren't told apart. Wavenumbers are with the slab held still, so by the reduced mass the stretch of a bond to one of its atoms is too low, by up to about half where that atom is much the lighter.", "search": "The learned potential PET-MAD relaxed 32 starts, which were made by docking it at random sites. It then tried 16 changes to the lowest. Another learned potential relaxed 96 more starts. DFT relaxed 5 of the proposed structures.", "known_errors": ["Against 9 binding energies of H, O and small molecules on Ru, Rh and Ir, derived from measurements, the mean absolute error was 0.33 eV (29% of the mean size) in rev-vdW-DF2, 0.49 (43%) in r²SCAN+rVV10, 0.33 (29%) in optB88-vdW and 0.29 (25%) in RPBE. In rev-vdW-DF2, all of them were too strong. RPBE's error is mostly that of NH₃ and two alkanes, which it binds too weakly or not at all. In rev-vdW-DF2, 7 differences between them of over 0.2 eV (0.61 on average) were 25% off, and 100% had the right sign. So rev-vdW-DF2 missed our pass mark (0.2 eV and 25%, with differences under 50% off and 85% right in sign). Trends between faces are barely tested. No measured case had a halogen, a precursor or a large ligand, or was on Mo or a compound.", "In all 26 whole reactions that were checked against tabulated enthalpies (of metal halides, carbonyls and RuO₄), all four methods put the way from the gaseous precursor to the film too far uphill, by a mean 1.6 to 1.9 eV a molecule (47% to 57% of the mean size). Their spread doesn't show this error, and how it's shared among the steps is unknown.", "A random 75 early fragments were searched again, about three times as hard and from another seed. In rev-vdW-DF2 that found a state over 0.1 eV lower (3% of a mean formation energy) in 6 of them, by at most 0.8 eV. The larger ones among them had had about 50 to 65 starts on PET-MAD, where later ones have 112."], "first_starts_that_became_something_else_on_PET-MAD": {"Al* + 2 H*": 12}, "formation_energy_eV": {"reaction": "Al(solid) + H2(g) → AlH2*", "rev-vdW-DF2": -1.55, "r²SCAN+rVV10": -1.75, "optB88-vdW": -1.6, "RPBE": -1.29, "range": "0.46 eV, 30% of their mean size (0.20 eV without RPBE)", "signs": "agree"}, "in_rev-vdW-DF2": {"bonded": "Al to 4 W; H to 1 W", "bonds_to_the_slab_Å": {"Al1–W(s)": [2.62, 2.67, 3.05, 3.07], "H3–W(s)": [1.82]}, "own_bonds_Å": {"Al1–H2": 1.59, "Al1–H3": 1.79}, "bader_charge_e": 0.22, "bader_charges_e": {"Al1": 1.51, "H2": -0.68, "H3": -0.61}, "work_function_eV": {"clean": 5.02, "with_it": 5.11}, "d_band_centre_of_the_bonded_atoms_when_clean_eV": 0.0, "largest_move_of_a_slab_atom_Å": 0.08, "wavenumbers_cm-1": "63 189 298 307 390 465 1101 1566 1875", "poses_and_their_eV_above_it_on_the_structures_mesh": [["Al to 4 W; H to 1 W", 0.0], ["Al to 3 W; H to 2 W; H to 1 W", 0.11], ["Al to 4 W; H to 1 W (×2)", 0.16], ["Al to 3 W; H to 1 W", 0.16]], "structure_Å": "Al1 0.00 0.00 2.12; H2 0.10 0.16 3.70; H3 -1.05 -1.43 1.88; W(s) 1.83 -1.27 0.03; W(s) 0.93 1.33 0.01; W(s) -0.95 -1.33 0.07; W(s) -1.82 1.31 0.03"}, "doubts": ["Some of these results are doubtful; see the notes after them."], "notes_on_the_results": {"doubts": ["In DFT 1 of its 5 starts didn't stay whole, and the lowest of those became AlH* + H*, so this minimum may be a high and short-lived one, whose energy is no guide to how strongly the face binds it."]}, "run_times": ["a search for a fragment's poses with the learned potential PET-MAD (67 atoms): 111 s on 16 vCPUs (Intel Xeon).", "relaxations with a learned potential, and not DFT (67 atoms): 8 s on one shared H100.", "rev-vdW-DF2 relaxation of a slab, 6 runs (64 to 67 atoms): 76 to 260 s each on 16 vCPUs (AMD EPYC, Intel Xeon).", "rev-vdW-DF2 single point on a slab, with a search for lower electronic states, 3 runs (64 to 67 atoms): 35 to 933 s each on 16 vCPUs (AMD EPYC, Intel Xeon).", "r²SCAN+rVV10 single point on a slab, with a search for lower electronic states, 2 runs (64 to 67 atoms): 140 to 196 s each on 16 vCPUs (AMD EPYC, Intel Xeon).", "optB88-vdW single point on a slab, with a search for lower electronic states, 2 runs (64 to 67 atoms): 51 to 75 s each on 16 vCPUs (AMD EPYC).", "RPBE single point on a slab, with a search for lower electronic states, 2 runs (64 to 67 atoms): 36 to 47 s each on 16 vCPUs (AMD EPYC, Intel Xeon).", "rev-vdW-DF2 force constants of an adsorbate by finite differences in the DFT code (67 atoms): 363 s on 16 vCPUs (AMD EPYC)."]}